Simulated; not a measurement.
{"formula": "C6H6BrCuNO4", "space_group": "P2_1/c", "property": "Bader charges", "method": {"name": "r²SCAN+rVV10, with Bader's analysis of the density", "program": "our DFT code", "known_error": "In our tests on over 100 crystals, our DFT code's and VASP's mean charges of an element differed by 0.01 e in the median, and by about 0.3 e at most, in perchlorates, where our DFT code's match a calculation with all the electrons."}, "notes": ["Sites are numbered by element in the order of the structure's list, and are given only where an element's atoms differ by 0.05 e or more.", "A Bader charge is not an oxidation state: in a salt it's usually smaller, and in an alloy it also counts how the atoms share the space.", "Our own script averages the atoms' charges, and gives any maximum of the density on a bond between two like atoms of a non-metal or metalloid to those atoms.", "The remaining notes are on the crystal's structure and ground state.", "r²SCAN binds monovalent Cu in oxides too weakly against divalent Cu and the metal, by about 0.1 eV for each Cu atom in our test against measurement. So it makes Cu₂O unstable against CuO and Cu, though the real one is stable. r²SCAN binds monovalent Cu in halides too weakly against divalent Cu and the metal, by 0.3 to 0.5 eV for each Cu atom in our tests against measurement. So it makes the real CuCl, CuBr and CuI unstable, and halides with less Cu too stable.", "Without a U, the gap in r²SCAN+rVV10 of a compound with moments on an open d shell can be several times too narrow.", "r²SCAN+rVV10 can choose the wrong magnetic order, or give one to a crystal that really has none."], "caution": "The crystal's structure or ground state is in some doubt; see the notes after the results.", "structure": {"cell": {"a": 9.616, "b": 9.71, "c": 9.471, "beta": 111.03}, "sites": [["N", "4e", 0.2168, 0.0366, 0.3853], ["H", "4e", 0.013, 0.2463, 0.5115], ["H", "4e", 0.1247, 0.0641, 0.8344], ["H", "4e", 0.1503, 0.6129, 0.7233], ["H", "4e", 0.1924, 0.6233, 0.1903], ["H", "4e", 0.4705, 0.6282, 0.3208], ["H", "4e", 0.4844, -0.0169, 0.2163], ["Cu", "4e", 0.4918, 0.1561, 0.4132], ["C", "4e", 0.0393, 0.0055, 0.7495], ["C", "4e", 0.0364, 0.1675, 0.442], ["C", "4e", 0.0769, 0.5986, 0.1688], ["C", "4e", 0.1082, 0.5355, 0.7797], ["C", "4e", 0.1846, 0.1366, 0.4691], ["C", "4e", 0.3068, 0.2138, 0.5878], ["O", "4e", 0.2807, 0.2453, 0.1993], ["O", "4e", 0.3557, 0.0027, 0.4057], ["O", "4e", 0.428, 0.2383, 0.5649], ["O", "4e", 0.4467, 0.5594, 0.2386], ["Br", "4e", 0.3206, 0.6695, 0.5483]], "relaxed_in": "r²SCAN+rVV10", "starting_structure": "a measured one from the Crystallography Open Database"}, "values": {"mean_charges_e": {"N": -0.72, "H": 0.29, "Cu": 1.19, "C": 0.45, "O": -1.08, "Br": -0.59}, "charges_of_unlike_sites_e": {"H1": 0.11, "H2": 0.11, "H3": 0.16, "H4": 0.13, "H5": 0.65, "H6": 0.61, "C1": 0.03, "C2": 0.01, "C3": 0.0, "C4": 0.42, "C5": 0.43, "C6": 1.79, "O1": -1.24, "O2": -0.65, "O3": -1.22, "O4": -1.2}, "mean_basin_volumes_Å3": {"N": 9.3, "H": 4.7, "Cu": 9.9, "C": 9.5, "O": 15.0, "Br": 38.5}}, "ground_state": {"method": "r²SCAN+rVV10", "program": "our DFT code", "energy_above_hull_meV_per_atom": 271, "magnetic_order": "ferromagnetic", "kind_of_order_is_decided_in_this_method": false}, "notes_on_the_results": {"notes": ["The remaining notes are on the crystal's structure and ground state.", "The magnetic order is undecided, since the lowest states are too close to rank with confidence.", "The gap depends on the order: in r²SCAN+rVV10 and on the same k-points, another state, with opposed spins and no net moment, has a gap that is 0.08 eV wider."]}, "run_times": {"this_property": ["Our DFT code, r²SCAN+rVV10 single point with Bader charges (76 atoms, 48 k-points, spin-polarised): 2.3 min on 16 vCPUs (AMD EPYC)."]}}